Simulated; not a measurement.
{"formula": "C12H13N3O6", "space_group": "P2_1", "property": "relaxed structure and formation energy", "method": {"name": "r²SCAN+rVV10", "program": "dft", "known_error": "On molecular and organic crystals with hydrogen in our tests, none with a Hubbard U, it put 14 formation energies 0.1 eV per atom below their measured enthalpies, and made volumes 5% too small, on average. Its competing phases and elements may have used any of our builds. Put on one zero, their energies agreed within 0.13 meV per atom in nine of ten, but about one magnetic run in fifty ended in another state."}, "notes": ["The hull is built from a list of measured and predicted phases of these elements, in the same method. Most of those were relaxed by a learned potential and then loosely by DFT, which in a few left the potential's cell as it was.", "The formation energy leaves out zero-point energy, which matters with so much hydrogen.", "The cohesive energy is relative to free atoms, and not to free molecules.", "An organic compound can lie far above the hull and still keep, since its bonds change only over high barriers.", "The groups are judged by their atoms' distances, and leave out bonds to metals.", "A label such as C1 counts that element's sites, in the structure's order.", "The formation energy is relative to graphite, H₂ molecules, O₂ molecules and N₂ molecules.", "Our list of phases has no other structure of this formula, so none was compared.", "In a crystal of molecules, the gap in r²SCAN+rVV10 was typically 35 to 45% narrower than by G₀W₀ in our tests."], "values": {"formation_energy_eV_per_atom": -0.262, "energy_above_hull_meV_per_atom": 354, "cohesive_energy_eV_per_atom": 4.8, "band_gap_eV": 2.23, "gap_is_direct": false, "least_direct_gap_eV": 2.31, "density_g_per_cm3": 1.64, "volume_Å3_per_atom": 8.78, "magnetic_order": "none", "covalent_groups_of_non_metals_per_formula_unit": {"C12H13N3O6": 1}, "dimensions_of_bonding": 0, "is_polar": true, "nearest_neighbours_Å": {"H–O": 0.98, "C–H": 1.08, "O–N": 1.23, "C–N": 1.32, "N–N": 1.35, "C–C": 1.38, "C–O": 1.4}, "neighbours": {"C1, C5 and C10": "1 H at 1.08 to 1.09 Å and 2 C at 1.38 to 1.40 Å (C–C–C 117 to 122°)", "C2": "2 H at 1.09 and 1.10 Å (108° apart), 1 O at 1.42 Å and 1 C at 1.51 Å (O–C–C 112°)", "C3 and C7": "1 N at 1.37 to 1.45 Å and 2 C at 1.38 to 1.42 Å", "C4": "3 C (1 at 1.40 and 2 at 1.42 Å)", "C6, C9 and C12": "1 H at 1.09 to 1.10 Å, 1 O at 1.40 to 1.45 Å and 2 C at 1.51 to 1.54 Å", "C8": "1 H at 1.08 Å, 1 N at 1.32 Å and 1 C at 1.42 Å (N–C–C 111°)", "C11": "1 H at 1.09 Å, 1 O at 1.43 Å, 1 N at 1.44 Å and 1 C at 1.53 Å", "H1, H2, H3, H4, H7, H8, H9, H10, H11 and H13": "1 C at 1.08 to 1.10 Å", "H5 and H12": "1 O at 0.98 Å, facing 1 O at 1.75 to 1.86 Å (O–H···O 153 to 165°)", "H6": "1 O at 0.98 Å, facing 1 O at 1.72 Å (O–H···O 167°)", "O1, O2 and O4": "1 H at 0.98 Å and 1 C at 1.40 to 1.42 Å", "O3": "2 C at 1.43 and 1.45 Å (111° apart)", "O5 and O6": "1 N at 1.23 Å", "N1": "1 C at 1.32 Å and 1 N at 1.35 Å (C–N–N 107°)", "N2": "1 N at 1.35 Å and 2 C at 1.37 and 1.44 Å", "N3": "2 O at 1.23 Å (123° apart) and 1 C at 1.45 Å"}, "lowest_mixture_of_other_formulas": [{"formula": "(NH4)4(CO3)(HCO3)2·H2O", "space_group": "Fmm2", "share_of_atoms": 0.544, "formation_energy_eV_per_atom": -0.915, "structure_is_from": "the Materials Project"}, {"formula": "C", "share_of_atoms": 0.294}, {"formula": "NH4CH2O2N", "space_group": "Ibam", "share_of_atoms": 0.162, "formation_energy_eV_per_atom": -0.731, "structure_is_from": "the Materials Project"}], "energy_above_that_mixture_meV_per_atom": 354}, "structure": {"cell": {"a": 5.747, "b": 9.865, "c": 10.803, "beta": 103.01}, "sites": [["C", "2a", 0.0408, 0, 0.0207], ["C", "2a", 0.0406, 0.7427, 0.6681], ["C", "2a", 0.0816, 0.6562, 0.1953], ["C", "2a", 0.1465, 0.1744, 0.8858], ["C", "2a", 0.1789, 0.4817, 0.0653], ["C", "2a", 0.1747, 0.931, 0.5349], ["C", "2a", 0.2011, 0.0957, 0.9969], ["C", "2a", 0.2555, 0.2766, 0.8262], ["C", "2a", 0.2316, 0.797, 0.6053], ["C", "2a", 0.2457, 0.5599, 0.1739], ["C", "2a", 0.295, 0.772, 0.397], ["C", "2a", 0.3233, 0.9215, 0.4335], ["H", "2a", -0.0136, 0.9334, 0.4852], ["H", "2a", 0.0245, 0.8118, 0.7454], ["H", "2a", 0.0857, 0.9417, 0.1076], ["H", "2a", 0.0958, 0.6437, 0.71], ["H", "2a", 0.1883, 0.1217, 0.5644], ["H", "2a", 0.2541, 0.3132, 0.4454], ["H", "2a", 0.2591, 0.9878, 0.3525], ["H", "2a", 0.3015, 0.4058, 0.0452], ["H", "2a", 0.4303, 0.321, 0.8557], ["H", "2a", 0.4178, 0.5464, 0.2394], ["H", "2a", 0.4009, 0.8054, 0.6763], ["H", "2a", 0.3928, 0.541, 0.524], ["H", "2a", 0.4535, 0.7315, 0.3702], ["O", "2a", 0.1819, 0.2247, 0.4194], ["O", "2a", 0.2327, 0.0416, 0.6181], ["O", "2a", 0.2614, 0.7021, 0.5076], ["O", "2a", 0.4325, 0.4459, 0.5129], ["O", "2a", 0.4668, 0.0483, 0.1864], ["O", "2a", 0.4491, 0.7119, 0.9302], ["N", "2a", 0.1083, 0.3197, 0.7214], ["N", "2a", 0.096, 0.7484, 0.2911], ["N", "2a", 0.4207, 0.1194, 0.0904]], "relaxed_in": "r²SCAN+rVV10", "before_relaxation": {"source": "a measured one from the Crystallography Open Database", "space_group": "P2_1", "cell": {"a": 5.891, "b": 10.082, "c": 11.1, "beta": 102.82}, "sites": [["C", "2a", 0.0416, 0, 0.0048], ["C", "2a", 0.0591, 0.7447, 0.6609], ["C", "2a", 0.0883, 0.6603, 0.1997], ["C", "2a", 0.1329, 0.1786, 0.8784], ["C", "2a", 0.1748, 0.483, 0.0791], ["C", "2a", 0.1872, 0.9314, 0.5308], ["C", "2a", 0.1893, 0.0971, 0.9837], ["C", "2a", 0.2348, 0.2835, 0.8242], ["C", "2a", 0.2416, 0.7982, 0.5973], ["C", "2a", 0.244, 0.5614, 0.1813], ["C", "2a", 0.3022, 0.7761, 0.3942], ["C", "2a", 0.3311, 0.9227, 0.4315], ["H", "2a", 0.0214, 0.9348, 0.4907], ["H", "2a", 0.0426, 0.8053, 0.7263], ["H", "2a", 0.0831, 0.9454, 0.0737], ["H", "2a", 0.1115, 0.6602, 0.6988], ["H", "2a", 0.203, 0.1031, 0.575], ["H", "2a", 0.226, 0.2981, 0.444], ["H", "2a", 0.2707, 0.9817, 0.3617], ["H", "2a", 0.2738, 0.4161, 0.0643], ["H", "2a", 0.3834, 0.3169, 0.8552], ["H", "2a", 0.3872, 0.5496, 0.2358], ["H", "2a", 0.39, 0.8054, 0.6578], ["H", "2a", 0.395, 0.5251, 0.512], ["H", "2a", 0.4456, 0.7447, 0.3727], ["O", "2a", 0.1624, 0.2272, 0.4207], ["O", "2a", 0.2413, 0.0367, 0.6129], ["O", "2a", 0.269, 0.7066, 0.5004], ["O", "2a", 0.4321, 0.4449, 0.5181], ["O", "2a", 0.4541, 0.0478, 0.1664], ["O", "2a", 0.4668, 0.7104, 0.9435], ["N", "2a", 0.0902, 0.3278, 0.7233], ["N", "2a", 0.108, 0.754, 0.2903], ["N", "2a", 0.4082, 0.1196, 0.0746]]}}, "measured": ["Measured at an unlisted temperature: a = 5.891 Å, b = 10.082 Å, c = 11.100 Å and β = 102.82° (Seela et al., Acta Crystallographica C, 2004; COD 2013891). The relaxed volume is 7.2% smaller. In the measured cell, the relaxed fractional coordinates put every atom but H within 0.22 Å of its measured place, and every H within 0.38 Å. A measured place of H is often rough, above all where it was found with X-rays, which hardly see H and put it too near the atom that it is bonded to."], "notes_on_the_results": {"notes": ["DFT reaches this structure both by itself and after a learned potential has taken the relaxation's first steps. No distortion of lower symmetry was looked for, except any that an order of spins or orbitals brings, so the crystal may be unstable against one.", "Its volume ends 7% smaller than in the measured structure from which it began. The calculation leaves out thermal and zero-point expansion.", "The strongest bonds, judged by their lengths, form separate C₁₂H₁₃O₆N₃ groups, and the shortest contact between those is H–O at 1.72 Å. Between atoms other than H it is O–O at 2.68 Å.", "No moments survive from a start with parallel spins.", "The band gap is indirect, from Γ to the zone-boundary point k = (0.5, 0, 0). The least direct gap lies at a point near k = (0.07, 0, −0.02). Here k is in the reciprocal axes of the conventional cell."]}, "run_times": {"relaxation_and_ground_state": ["The learned potential PET-MAD, first guess at the structure, which DFT may not use (68 atoms): 85 s on 4 vCPUs (AMD EPYC).", "r²SCAN+rVV10 single point, 2 runs (68 atoms, 16 k-points, spin-polarised): 17 to 28 s each on 16 vCPUs.", "r²SCAN+rVV10 relaxation, 5 runs (68 atoms): from 20 s (16 k-points, 2 steps) to 42 s (12 k-points, 12 steps) on 16 vCPUs, summing to 2.6 min.", "r²SCAN+rVV10 single point with band energies, 3 runs (68 atoms, 16 k-points): from 10 s (bands at 10 k-points) to 28 s (bands at 55 k-points) on 16 vCPUs, summing to 56 s.", "Together these used 75 vCPU-minutes."]}}